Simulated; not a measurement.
{"formula": "KTlPuBr6", "space_group": "P-31c", "property": "orbital make-up of the electronic states", "method": {"name": "r²SCAN+U (U = 1 eV on Pu), with Löwdin's projections of the states", "program": "dft", "known_error": "We haven't tested it with a U on an f shell, and without a U another choice of orbitals often changes a share by 10 to 60% of itself, and typically moves a centre by 0.1 eV, or by 0.3 for an early metal's d and 0.7 for a metal's p."}, "notes": ["The DFT code projects the states on free atoms' orbitals, made orthogonal by Löwdin's method, and our own script averages over energy, so counts and shares are approximate.", "A shell's centre is the mean energy of the middle 80% of its filled states, over all its element's atoms, and its marks are the means around their 10% and 90% points. Its count includes its share of the bonds, so a formally empty shell has one too.", "Energies are from the valence-band top, and states are counted down to −12 eV, or −17 for K 3p, Tl 6s, Tl 6p, Pu 6d and Br 4p. A shell may have gaps between its marks, so its centre is a mean and needn't be a level. Weight in a distant band can pull a mark far out, and the centre too.", "The U lowers the filled states of the shell that it acts on and raises the empty ones, so these figures depend on its size.", "In reality the 5f states of Pu are much changed by spin–orbit coupling and by correlation, which are left out, so their figures are only a rough guide.", "The shares of the highest filled and the lowest empty state are means over any states that are degenerate with them. Those within 0.3 eV can differ, since a flatter band nearby can outweigh that state.", "The rest of the states lies in shells that aren't named, such as most elements' outer s, or in no orbital, as between the atoms. Most metals' empty p shells aren't projected on, so their neighbours' counts and shares take in part of that weight.", "The d shell of Pu is wide enough to take in part of the neighbours' states, so its weight in the filled states can be too high.", "These states are calculated without spin–orbit coupling, which would split Br 4p and Tl 6p.", "The remaining notes are on the crystal's structure and ground state.", "r²SCAN+U can choose the wrong magnetic order, or give one to a crystal that really has none."], "caution": "The crystal's structure or ground state is in some doubt; see the notes after the results.", "structure": {"cell": {"a": 7.922, "c": 13.26}, "sites": [["K", "2c", "1/3", "2/3", 0.25], ["Tl", "2b", 0, 0, 0], ["Pu", "2d", "2/3", "1/3", 0.25], ["Br", "12i", 0.05, 0.3858, 0.6264]], "relaxed_in": "r²SCAN+U (U = 1 eV on Pu)", "starting_structure": "a calculated one from the Alexandria database"}, "values": {"filled_shells": {"K 3p": {"electrons_per_atom": 6.0, "centre_eV": -12.25, "lower_mark_eV": -12.3, "upper_mark_eV": -12.2}, "Tl 6s": {"electrons_per_atom": 2.0, "centre_eV": -3.46, "lower_mark_eV": -4.3, "upper_mark_eV": -0.4}, "Tl 6p": {"electrons_per_atom": 0.7, "centre_eV": null, "lower_mark_eV": null, "upper_mark_eV": -1.1}, "Pu 6d": {"electrons_per_atom": 2.3, "centre_eV": null, "lower_mark_eV": null, "upper_mark_eV": -1.7}, "Pu 5f": {"electrons_per_atom": 4.9, "centre_eV": -2.1, "lower_mark_eV": -2.6, "upper_mark_eV": -0.8}, "Br 4p": {"electrons_per_atom": 5.3, "centre_eV": -1.52, "lower_mark_eV": -2.6, "upper_mark_eV": -0.6}}, "shares_within_0.3_eV_of_the_valence_band_top_percent": {"Br 4p": 71, "Tl 6s": 17, "Pu 5f": 10, "Pu 6d": 1, "the rest": 1}, "shares_within_0.3_eV_of_the_conduction_band_bottom_percent": {"Pu 5f": 81, "Br 4p": 17, "the rest": 1}, "shares_of_the_highest_filled_state_percent": {"Br 4p": 66, "Tl 6s": 19, "Pu 5f": 14, "the rest": 1}, "shares_of_the_lowest_empty_state_percent": {"Pu 5f": 90, "Br 4p": 8, "Tl 6p": 1, "the rest": 1}, "other_spins_edge_below_the_valence_band_top_eV": 0.09, "other_spins_edge_above_the_conduction_band_bottom_eV": 1.25, "top_and_bottom_have_opposite_spins": false}, "ground_state": {"method": "r²SCAN+U", "program": "dft", "energy_above_hull_meV_per_atom": 41, "magnetic_order": "ferromagnetic", "kind_of_order_is_decided_in_this_method": false}, "notes_on_the_results": {"notes": ["Part of Tl 6p lies far down, among the s bands, which pull its lower mark down to −13.7 eV, and can pull its centre too, which comes out at −3.83 eV, so neither is given as a value.", "Part of Pu 6d lies far down, among the s bands, which pull its lower mark down to −13.8 eV, and can pull its centre too, which comes out at −4.23 eV, so neither is given as a value.", "The highest energy at which K 3p holds most of the states is −12.21 eV, and the next band begins 2.25 eV above that.", "The remaining notes are on the crystal's structure and ground state.", "The ground state's moments on plutonium are the spins alone, without the orbital moments that spin–orbit coupling brings. The real moments on plutonium, and their order, may be quite different, or they may vanish.", "The magnetic order is undecided, since the lowest states are too close to rank with confidence. The spins lie 7.9 Å or more apart and hardly couple, so they would be paramagnetic at all but the lowest temperatures.", "The electrons with a U may settle in several states, and this is the lowest that a search found in this cell."]}, "run_times": {"this_property": ["r²SCAN+U single point with density of states (18 atoms, 75 k-points, 320-point k-mesh for the density of states, spin-polarised): 2.3 min on 16 vCPUs (Intel Xeon)."]}}